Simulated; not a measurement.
{"formula": "AlGeP", "space_group": "P3m1", "property": "point defect", "of": {"defect": "N on P's site", "site": ["P", "1b", "1/3", "2/3", 0.0816]}, "method": {"name": "HSE06 supercell at one k-point, with the atoms held where r²SCAN left them after a search in PBEsol, and corrected for its size", "program": "VASP 6.6.1, with our DFT code for the band gap and the permittivities, and pydefect 0.10.1 for the correction"}, "notes": ["VASP then ran HSE06 on one of the defect's structures and on the perfect cell, with the atoms held. Those are the states that were stable in r²SCAN or might become so, and the hybrid hasn't tested any other charge. The valence-band top is the perfect cell's highest level, moved by r²SCAN's step from its k-point to the true top, and the gap of 1.3 eV is HSE06's by our DFT code.", "An electron that might trap itself beside it wasn't sought. Only the nearest neighbours are listed, so longer bonds may be left out."], "structure": {"cell": {"a": 3.92, "c": 9.641}, "sites": [["Al", "1a", 0, 0, 0], ["Al", "1b", "1/3", "2/3", 0.3268], ["Ge", "1a", 0, 0, 0.7411], ["Ge", "1c", "2/3", "1/3", 0.6521], ["P", "1b", "1/3", "2/3", 0.0816], ["P", "1c", "2/3", "1/3", 0.4067]], "relaxed_in": "r²SCAN", "starting_structure": "a calculated one from the Alexandria database"}, "values": {"host_band_gap_eV": 1.29, "stable_charges": [0], "transition_levels": []}, "ground_state": {"method": "r²SCAN", "program": "our DFT code", "energy_above_hull_meV_per_atom": 63, "magnetic_order": "none"}, "notes_on_the_results": {"notes": ["Charges from +2 to −2 were calculated, in a supercell of 54 atoms whose images lie 11.8 Å apart. There, at one mean-value k-point, away from Γ, VASP relaxed 16 defect structures with PBEsol, and then, with r²SCAN, the best at each charge that the defect held. A relaxation stops, often at its first step in the second functional, once it is predicted to gain under 4 meV more in the first or 8 meV in the second, and that gain is counted. One that runs out of steps may have up to 50 meV left. The size correction (after Kumagai and Oba) uses a static permittivity of 11.3 to 11.4 by axis. Of two sites it is on the one that is lowest at a charge of 0, by 0.29 eV in PBEsol. Its other charges were started only there, and on another site its levels may differ.", "The defect is neutral at every Fermi level, with no level found in the gap. No positive state was found to be stable in the gap. No negative state was found to be stable in the gap.", "Counting from the valence-band top, the study from r²SCAN's energies, in the same gap, has no level in the gap.", "At a charge of 0, it has 4 Al at 1.98 to 2.04 Å, where P had 4 Al at 2.36 to 2.40 Å.", "The remaining notes are on the crystal's structure and ground state.", "At its size, the gap in r²SCAN is typically 20 to 40% too narrow, by our tests, and can be under half the real one."], "on_the_method": {"known_error": "This sort of defect wasn't checked systematically, but donors' levels deeper than 0.1 eV were 0.3 eV from measured ones on average, and anion vacancies' 0.5 eV."}}, "run_times": {"this_property": ["Our DFT code, r²SCAN single point (6 atoms, 72 k-points): 6 s on 4 vCPUs (AMD EPYC).", "Our DFT code, HSE06 single point (6 atoms, 144 k-points): 27 s on 16 vCPUs (AMD EPYC).", "Our DFT code, r²SCAN single point with band energies (6 atoms, 144 k-points, bands at 4 k-points): 5 s on 4 vCPUs (AMD EPYC).", "Our DFT code, r²SCAN DFPT Γ-point phonons, permittivity and Born charges with their ground state (6 atoms, 243 k-points, 1,125-point k-mesh for the density and further k-points of its own for the field's response): 39 s on 16 vCPUs (AMD EPYC).", "pydefect, finite-size charge corrections, 12 runs: 2 s each on 4 vCPUs (Intel Xeon), summing to 24 s.", "Its runs, timed or not, include those on the perfect crystal, and the semilocal search for the defect's structures."]}}